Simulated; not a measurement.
{"series": "XPS lines: 2 F at the O vacancy of amorphous Al₂O₃ in a stack of amorphous Al₂O₃ on amorphous InGaZnO₄, by its depth at interface 1, amorphous InGaZnO₄ under amorphous Al₂O₃", "what_changes": "its depth, and with it the local bonds and strain, which differ from site to site. The atom with the hole differs too, as each member says", "about": "These values are gathered from the members' own records, and the series may have further members that aren't given here. A pair of members is compared in the methods that have both. The methods disagree on it if two put it in opposite orders, each by more than any stated margin, and it's otherwise too close to tell if one is within that margin. Signs are counted likewise. A percentage is null where the mean size is within the margin. Agreement between methods doesn't show that they're right.", "quantities": [{"quantity": "the change that the defect makes in an atom's Al 2p binding energy, in eV, with the defect in charge 0", "methods_and_checks": ["XPS binding energies by ΔSCF in VASP 6.6.1, with plane waves to 420 eV and PAW potentials, in the screened hybrid HSE06, the meta-GGA r²SCAN and the GGA PBEsol, each self-consistent. A binding energy is the total energy with one core electron taken from one atom, less the ground state's, with the atoms held. The valence electrons relax about the hole. The hole is spherical and has no spin, and the other core electrons are frozen, so there are no multiplets, spin–orbit splittings, satellites or widths. The structures were relaxed beforehand in our DFT code's HSE06. The runs have the one k-point (¼, ¼, ¼). The electron leaves the cell, and the hole's periodic images are removed by this study's own solution of Komsa and Pasquarello's model, with the layers' calculated optical permittivities. That leaves a lone hole at its nearest interface, with the thick layer on each side going on for ever, and with any layer of under 8.5 Å between them as it is. No layer has free carriers. The defect has the lowest form that a search found near its site, from starts that were built by rule or proposed by learned potentials. It's named as it was built, and its bonds show what it became. Only a few of the added and near atoms have a hole. Most near ones were picked for a bond to an added atom or for the largest change of their potential in our DFT code, so they aren't typical. Each charge has the spin that a search for lower electronic states found in our DFT code, and keeps it with the hole. Of the charges that stayed at the defect, those given are up to three that HSE06 has lowest as the Fermi level crosses the upper half of the gap of amorphous InGaZnO₄, with the one at its top, and the neutral one of a bare O vacancy. None under −4 was tried, and those over +4 only for some impurities and added protons. The defect's own images are removed by that model too, with static permittivities, and its cell is lined up with the clean stack at the far atoms. Each binding energy is calculated as a difference from the same line in a gas, and put on an absolute scale by the measured Al 2p at 79.33 eV in Al(C₅H₇O₂)₃ (as given in Schaaf, Lawrence Berkeley Laboratory preprint LBL-4176, 1975, on an old scale that is probably about 0.2 eV low). A shift uses no measured value. The valence edge of amorphous InGaZnO₄ is its bulk's, at the layer's middle in the clean stack, in each functional's own bands, and a crystal's includes spin–orbit coupling. Its distance from this cell's last filled level is our DFT code's, with r²SCAN's for PBEsol. A measurement from the Fermi level is higher by that level's height over the edge. Against measurements, this study's HSE06 values (r²SCAN's at metals) were off on average by 0.32 eV (28.4%) in 55 shifts of atoms at interfaces or defects (with the right sign in 50 of the 51 of 0.3 eV or more), 0.33 eV (12.1%) in 16 shifts between layers (with the right sign in 16 of the 16 of 0.3 eV or more) and 0.42 eV (42% of a typical shift of 1 eV) in 38 lines counted from another element's or from a metal's Fermi level. Our marks are 25% with nine right signs in ten for each of the first two groups, and 0.5 eV for the third. By those, the first misses. Without GeO₂'s values, whose miss led us to change Ge's PAW file, the first group was 0.29 eV (26.6%) off, and the first misses. 49 more measured values have no calculated one. A measured peak's assignment to a bonding is itself often inferred, and some were measured on another shell, as Ga's and Ge's 3d. As a test of the frozen core, HSE06's shifts between gas molecules were set against all-electron ΔSCF in PySCF: Al 2p was, on average over 2 shifts, 0.15 eV (12%) off. Each value is one atom's, in one small model, and atoms of one bonding differ by a few tenths of an eV in a glass. The core is frozen but for the hole."], "members": [{"member": "a vacancy of O, with 2 F (built at O134), 0.5 Å into the amorphous Al₂O₃ from interface 1: Al179, 3.4 Å from the defect's centre, with bonds to four O", "note": "With the defect in charge 0, Al179 lies 1.7 Å from its own site in the clean stack; 14 bonds beyond the defect's own atoms have formed or broken, so the changes include a rearrangement of the stack.", "r²SCAN": 0.1}, {"member": "a vacancy of O, with 2 F (built at O122), 2.3 Å into the amorphous Al₂O₃ from interface 1: Al183, bonded to the added F, with bonds to three O and two F", "HSE06": 1.04, "r²SCAN": 1.03, "PBEsol": 0.94}, {"member": "a vacancy of O, with 2 F (built at O79), 5.6 Å into the amorphous Al₂O₃ from interface 2: Al154, bonded to the added F, with bonds to four O and one F", "HSE06": 0.5, "r²SCAN": 0.49, "PBEsol": 0.45}]}, {"quantity": "the added atom's F 1s binding energy on a scale that puts the mean O 1s line of the amorphous Al₂O₃ at 531 eV, in eV, with the defect in charge 0", "methods_and_checks": ["XPS binding energies by ΔSCF in VASP 6.6.1, with plane waves to 420 eV and PAW potentials, in the screened hybrid HSE06, the meta-GGA r²SCAN and the GGA PBEsol, each self-consistent. A binding energy is the total energy with one core electron taken from one atom, less the ground state's, with the atoms held. The valence electrons relax about the hole. The hole is spherical and has no spin, and the other core electrons are frozen, so there are no multiplets, spin–orbit splittings, satellites or widths. The structures were relaxed beforehand in our DFT code's HSE06. The runs have the one k-point (¼, ¼, ¼). The electron leaves the cell, and the hole's periodic images are removed by this study's own solution of Komsa and Pasquarello's model, with the layers' calculated optical permittivities. That leaves a lone hole at its nearest interface, with the thick layer on each side going on for ever, and with any layer of under 8.5 Å between them as it is. No layer has free carriers. The defect has the lowest form that a search found near its site, from starts that were built by rule or proposed by learned potentials. It's named as it was built, and its bonds show what it became. Only a few of the added and near atoms have a hole. Most near ones were picked for a bond to an added atom or for the largest change of their potential in our DFT code, so they aren't typical. Each charge has the spin that a search for lower electronic states found in our DFT code, and keeps it with the hole. Of the charges that stayed at the defect, those given are up to three that HSE06 has lowest as the Fermi level crosses the upper half of the gap of amorphous InGaZnO₄, with the one at its top, and the neutral one of a bare O vacancy. None under −4 was tried, and those over +4 only for some impurities and added protons. The defect's own images are removed by that model too, with static permittivities, and its cell is lined up with the clean stack at the far atoms. Each binding energy is calculated as a difference from the same line in a gas, and put on an absolute scale by the measured F 1s at 694.23 eV in HF (as given in Huang, J. Chem. Theory Comput., 20, 7990, 2024). A shift uses no measured value. The valence edge of amorphous InGaZnO₄ is its bulk's, at the layer's middle in the clean stack, in each functional's own bands, and a crystal's includes spin–orbit coupling. Its distance from this cell's last filled level is our DFT code's, with r²SCAN's for PBEsol. A measurement from the Fermi level is higher by that level's height over the edge. Against measurements, this study's HSE06 values (r²SCAN's at metals) were off on average by 0.32 eV (28.4%) in 55 shifts of atoms at interfaces or defects (with the right sign in 50 of the 51 of 0.3 eV or more), 0.33 eV (12.1%) in 16 shifts between layers (with the right sign in 16 of the 16 of 0.3 eV or more) and 0.42 eV (42% of a typical shift of 1 eV) in 38 lines counted from another element's or from a metal's Fermi level. Our marks are 25% with nine right signs in ten for each of the first two groups, and 0.5 eV for the third. By those, the first misses. Without GeO₂'s values, whose miss led us to change Ge's PAW file, the first group was 0.29 eV (26.6%) off, and the first misses. 49 more measured values have no calculated one. A measured peak's assignment to a bonding is itself often inferred, and some were measured on another shell, as Ga's and Ge's 3d. As a test of the frozen core, HSE06's shifts between gas molecules were set against all-electron ΔSCF in PySCF: F 1s was, on average over 9 shifts, 0.05 eV (3%) off, mostly too large. Each value is a layer's mean, in one small model, and atoms of one bonding differ by a few tenths of an eV in a glass. The core is frozen but for the hole."], "members": [{"member": "a vacancy of O, with 2 F (built at O134), 0.5 Å into the amorphous Al₂O₃ from interface 1: F271, added, with bonds to two Al and one In", "note": "With the defect in charge 0, Al179 lies 1.7 Å from its own site in the clean stack; 14 bonds beyond the defect's own atoms have formed or broken, so the changes include a rearrangement of the stack."}, {"member": "a vacancy of O, with 2 F (built at O134), 0.5 Å into the amorphous Al₂O₃ from interface 1: F272, added, with bonds to two Al", "note": "With the defect in charge 0, Al179 lies 1.7 Å from its own site in the clean stack; 14 bonds beyond the defect's own atoms have formed or broken, so the changes include a rearrangement of the stack."}, {"member": "a vacancy of O, with 2 F (built at O101), 2.4 Å into the amorphous Al₂O₃ from interface 1: F271, added, with bonds to one Al and one Ga", "HSE06": 686.75, "r²SCAN": 686.74, "PBEsol": 686.53}, {"member": "a vacancy of O, with 2 F (built at O101), 2.4 Å into the amorphous Al₂O₃ from interface 1: F272, added, with bonds to two Al", "HSE06": 685.21, "r²SCAN": 685.31, "PBEsol": 685.17}, {"member": "a vacancy of O, with 2 F (built at O122), 2.3 Å into the amorphous Al₂O₃ from interface 1: F272, added, with bonds to two Al", "r²SCAN": 686.04}, {"member": "a vacancy of O, with 2 F (built at O79), 5.6 Å into the amorphous Al₂O₃ from interface 2: F272, added, with bonds to two Al", "HSE06": 685.89, "r²SCAN": 685.98, "PBEsol": 685.81}]}, {"quantity": "the change that the defect makes in an atom's O 1s binding energy, in eV, with the defect in charge 0", "methods_and_checks": ["XPS binding energies by ΔSCF in VASP 6.6.1, with plane waves to 420 eV and PAW potentials, in the screened hybrid HSE06, the meta-GGA r²SCAN and the GGA PBEsol, each self-consistent. A binding energy is the total energy with one core electron taken from one atom, less the ground state's, with the atoms held. The valence electrons relax about the hole. The hole is spherical and has no spin, and the other core electrons are frozen, so there are no multiplets, spin–orbit splittings, satellites or widths. The structures were relaxed beforehand in our DFT code's HSE06. The runs have the one k-point (¼, ¼, ¼). The electron leaves the cell, and the hole's periodic images are removed by this study's own solution of Komsa and Pasquarello's model, with the layers' calculated optical permittivities. That leaves a lone hole at its nearest interface, with the thick layer on each side going on for ever, and with any layer of under 8.5 Å between them as it is. No layer has free carriers. The defect has the lowest form that a search found near its site, from starts that were built by rule or proposed by learned potentials. It's named as it was built, and its bonds show what it became. Only a few of the added and near atoms have a hole. Most near ones were picked for a bond to an added atom or for the largest change of their potential in our DFT code, so they aren't typical. Each charge has the spin that a search for lower electronic states found in our DFT code, and keeps it with the hole. Of the charges that stayed at the defect, those given are up to three that HSE06 has lowest as the Fermi level crosses the upper half of the gap of amorphous InGaZnO₄, with the one at its top, and the neutral one of a bare O vacancy. None under −4 was tried, and those over +4 only for some impurities and added protons. The defect's own images are removed by that model too, with static permittivities, and its cell is lined up with the clean stack at the far atoms. Each binding energy is calculated as a difference from the same line in a gas, and put on an absolute scale by the measured O 1s at 539.9 eV in H₂O (as given in Huang, J. Chem. Theory Comput., 20, 7990, 2024). A shift uses no measured value. The valence edge of amorphous InGaZnO₄ is its bulk's, at the layer's middle in the clean stack, in each functional's own bands, and a crystal's includes spin–orbit coupling. Its distance from this cell's last filled level is our DFT code's, with r²SCAN's for PBEsol. A measurement from the Fermi level is higher by that level's height over the edge. Against measurements, this study's HSE06 values (r²SCAN's at metals) were off on average by 0.32 eV (28.4%) in 55 shifts of atoms at interfaces or defects (with the right sign in 50 of the 51 of 0.3 eV or more), 0.33 eV (12.1%) in 16 shifts between layers (with the right sign in 16 of the 16 of 0.3 eV or more) and 0.42 eV (42% of a typical shift of 1 eV) in 38 lines counted from another element's or from a metal's Fermi level. Our marks are 25% with nine right signs in ten for each of the first two groups, and 0.5 eV for the third. By those, the first misses. Without GeO₂'s values, whose miss led us to change Ge's PAW file, the first group was 0.29 eV (26.6%) off, and the first misses. 49 more measured values have no calculated one. A measured peak's assignment to a bonding is itself often inferred, and some were measured on another shell, as Ga's and Ge's 3d. Of the shifts in the first two groups, O's 12 were 0.50 eV (32.1%) off. As a test of the frozen core, HSE06's shifts between gas molecules were set against all-electron ΔSCF in PySCF: O 1s was, on average over 15 shifts, 0.02 eV (1%) off. Each value is one atom's, in one small model, and atoms of one bonding differ by a few tenths of an eV in a glass. The core is frozen but for the hole."], "members": [{"member": "a vacancy of O, with 2 F (built at O134), 0.5 Å into the amorphous Al₂O₃ from interface 1: O112, 3.1 Å from the defect's centre, with bonds to one Al, one In and one Zn", "note": "With the defect in charge 0, Al179 lies 1.7 Å from its own site in the clean stack; 14 bonds beyond the defect's own atoms have formed or broken, so the changes include a rearrangement of the stack."}, {"member": "a vacancy of O, with 2 F (built at O101), 2.4 Å into the amorphous Al₂O₃ from interface 1: O202, 4.1 Å from the defect's centre, with bonds to three Al", "HSE06": 0.51, "r²SCAN": 0.51, "PBEsol": 0.5}, {"member": "a vacancy of O, with 2 F (built at O122), 2.3 Å into the amorphous Al₂O₃ from interface 1: O213, 3.8 Å from the defect's centre, with bonds to three Al", "HSE06": -0.32, "r²SCAN": -0.32, "PBEsol": -0.31}, {"member": "a vacancy of O, with 2 F (built at O79), 5.6 Å into the amorphous Al₂O₃ from interface 2: O217, 1.9 Å from the defect's centre, with bonds to three Al", "HSE06": 0.59, "r²SCAN": 0.59, "PBEsol": 0.53}]}]}